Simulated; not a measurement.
{"formula": "Sr3P6O6N8", "space_group": "P-3", "property": "point defect", "of": {"defect": "N on O's site"}, "method": {"name": "r²SCAN supercell at one k-point, searched from several starting structures in PBEsol, relaxed in VASP, given its energies by single points in our DFT code, corrected for its size, and set against HSE06's band edges", "program": "VASP 6.6.1 for the supercells' structures, with our DFT code for their energies, our DFT code for the band edges and the permittivity, and pydefect 0.10.1 for the correction", "known_error": "This sort of defect wasn't checked systematically, but donors' levels deeper than 0.1 eV were 0.4 eV from measured ones on average, and anion vacancies' 0.6 eV; formation energies were 0.5 eV off for Schottky and Frenkel pairs, nearly all in halides, and a like calculation of neutral oxygen vacancies was 0.8 eV off. All those tests but the oxygen vacancies' had VASP's energies for the supercells, and not our DFT code's. The cells weren't relaxed again in our DFT code, which would usually change the energies only slightly. A capture's relaxation and emission peak are more sensitive to that."}, "notes": ["Charges from +1 to −1 were calculated, in a supercell of 69 atoms whose images lie 9.5 Å apart. There, at one mean-value k-point, away from Γ, VASP relaxed ten defect structures with PBEsol, and then, with r²SCAN, the best at each charge that the defect held. A relaxation stops, often at its first step in the second functional, once it is predicted to gain under 4 meV more in the first or 8 meV in the second, and that gain is counted. One that runs out of steps may have up to 50 meV left. The size correction (after Kumagai and Oba) uses a static permittivity of 9.9 to 12.9 by axis.", "The remaining notes are on the crystal's structure and ground state.", "The gap in r²SCAN is typically 20 to 30% too narrow, by our tests."], "caution": "Some of these results are doubtful; see the notes after them.", "structure": {"cell": {"a": 7.312, "c": 6.031}, "sites": [["Sr", "1a", 0, 0, 0], ["Sr", "2d", "1/3", "2/3", 0.1158], ["P", "6g", 0.176, 0.3982, 0.6104], ["O", "6g", 0.0739, 0.3641, 0.8387], ["N", "2d", "1/3", "2/3", 0.58], ["N", "6g", 0.0275, 0.3302, 0.3942]], "relaxed_in": "r²SCAN", "starting_structure": "a measured one from the Crystallography Open Database"}, "values": {"host_band_gap_eV": 6.01, "stable_charges": null, "transition_levels": [{"charges": "+1/0", "above_valence_band_eV": null, "below_conduction_band_eV": null}, {"charges": "0/-1", "above_valence_band_eV": null, "below_conduction_band_eV": null}], "formation_energy_with_fermi_level_at_valence_band_top_eV": {"+1": null, "0": 2.51, "-1": 3.86}, "formation_energy_with_fermi_level_in_mid_gap_eV": 0.85, "growth_for_these_energies": {"chemical_potentials_from_elements_at_0_K_eV": {"N": -0.93, "O": -3.75}, "in_equilibrium_with": ["elemental P", "solid SrP₂N₄ from the Materials Project", "solid Sr₃(PO₄)₂ from the Materials Project"]}, "unpaired_electrons": {"+1": null, "0": 1, "-1": 0}, "capture_of_a_carrier": {"charge_before": 0, "captures": "electron", "zero_phonon_line_eV": 4.66, "relaxation_energy_eV": 1.3, "mean_phonon_energy_meV": 81, "huang_rhys_factor": null, "classical_barrier_to_nonradiative_capture_eV": null, "emission_peak_if_radiative_eV": 3.36, "emission_width_at_300_K_eV": 0.8}}, "ground_state": {"method": "r²SCAN", "program": "our DFT code", "energy_above_hull_meV_per_atom": 0, "magnetic_order": "none"}, "notes_on_the_results": {"notes": ["Aligned by the mean electrostatic potential, HSE06's valence-band top lies 0.63 eV below r²SCAN's, and its conduction-band bottom 0.24 eV above r²SCAN's, whose gap is 5.14 eV with the supercell's settings. Unless it is said below, a deep level stays put while those edges move, so its depth changes by that edge's shift.", "The formation energies and levels are from single points in our DFT code with r²SCAN, at the same k-point, on the structures that VASP relaxed: the perfect cell's and the defect's at charges of +1, 0 and −1. The elements' energies are our DFT code's too, as the chemical potentials are. The structures, the spins, the orbitals that decide which states count and the relaxation that follows a capture are VASP's. So are r²SCAN's own gap and band edges above, and the energy by which the perfect crystal traps a carrier, which therefore compares only roughly with the energies here.", "At a charge of −1, it has 1 P at 1.54 Å, where O had 1 P at 1.53 Å. At a charge of 0, with one unpaired electron and 75% of the atoms' spin on one N, it has 1 P at 1.61 Å, where O had 1 P at 1.53 Å. At a charge of +1, with two unpaired electrons and 60% of the atoms' spin on one N, it has 1 P at 1.64 Å, where O had 1 P at 1.53 Å.", "By these energies the crystal can't form from N₂ and O₂ at 1000 K and 1 bar (−1.03 eV for N and −1.10 eV for O), so the growth that needs the least of those gases is taken, whether or not it is the best.", "At a charge of 0 the defect can capture an electron from the conduction-band bottom, which frees 4.66 eV. The atoms then move, by 3.1 amu^½ Å in mass-weighted distance, and give 1.30 eV to phonons, so the emission peaks at 3.36 eV. Of that relaxation, 0.43 eV is the correction for the cell's size, mostly for the ions' polarisation beyond it. The motion and its forces are only those within the cell. By the forces that set off that motion, the phonons' mean energy is 81 meV. That makes the band 0.77 eV wide at half its height in the cold, and 0.80 eV at 300 K. The classical barrier to capture and the Huang–Rhys factor are too sensitive to the small forces that were left on the initial structure to be given. Any error in HSE06's gap passes into these energies. Stiff modes rule the phonons' mean energy, so a Huang–Rhys factor made from it would be a lower bound. The electron is taken from its band's edge, though by this method it first traps itself in this crystal, by 1.40 eV, which would lower the zero-phonon line by as much. In our tests in GaN, this method's emission peaks were 0.15 to 0.9 eV too low.", "With the Fermi level less than 2.15 eV below the conduction-band bottom its energy is below zero, so it would form until it had pushed the Fermi level back.", "By this method, the last hole at a charge of +1 is bound hardly more deeply, if at all, than one that traps itself in the perfect crystal, which gains 0.29 eV with its self-interaction avoided. So it may belong or pass to the host, and that charge may not be stable. Each charge's spin was chosen at a k-point that splits degenerate levels, and in PBEsol unless another came close there, so a higher one may be the true one. Only the nearest neighbours are listed, so longer bonds may be left out. HSE06 often makes so wide a gap too narrow, by a few tenths of an eV or, in the widest, by over 2 eV, so levels may lie further from one edge or both than is given, and one just inside the true gap may be missed. The edges' error also passes into the formation energies of charged states, and of those with a shallow or localised carrier.", "With two or more holes, this defect may have a lower structure than the search found, since the atoms around it can then bond or move in more ways than were tried. So the values that this is likeliest to change aren't given, and the others are for the structures that were found."]}, "run_times": {"this_property": ["Our DFT code, r²SCAN single point (23 atoms, 4×4×4 k-mesh): 12 s on 4 vCPUs (AMD EPYC).", "Our DFT code, HSE06 single point with band energies (23 atoms, 3×3×3 k-mesh, bands at 2 k-points): 49 s on 16 vCPUs (AMD EPYC).", "Our DFT code, r²SCAN single point with band energies (23 atoms, 80 k-points, bands at 4 k-points): 10 s on 4 vCPUs (AMD EPYC).", "Our DFT code, r²SCAN DFPT Γ-point phonons, permittivity and Born charges with their ground state (23 atoms, 4×4×4 k-mesh, further k-points of its own for the field's response): 53 s on 16 vCPUs (AMD EPYC).", "pydefect, finite-size charge corrections, 11 runs: 2 to 4 s each on 4 vCPUs (AMD EPYC), summing to 27 s.", "Our DFT code, r²SCAN single point, 4 runs (69 atoms, 1 k-point): from 15 s (charged cell) to 50 s (spin-polarised) on 4 vCPUs (Intel Xeon), summing to 2.1 min.", "Its runs, timed or not, include those on the perfect crystal, and any on an element, but not those behind its hull of competing phases."]}}